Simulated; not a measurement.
{"formula": "TeO2", "space_group": "Pbca", "property": "point defect", "of": {"defect": "F on O's site", "site": ["O", "8c", 0.2137, 0.0808, 0.6666]}, "method": {"name": "r²SCAN+rVV10 supercell at one k-point, searched from several starting structures in PBEsol, corrected for its size, and set against HSE06's band edges", "program": "VASP 6.6.1, with our DFT code for the band edges and the permittivity, and pydefect 0.10.1 for the correction", "known_error": "Twenty donors' levels were 0.15 eV from measured ones on average, but the seven deeper than 0.1 eV were 0.4 off and the worst 1.4; formation energies were 0.5 eV off for Schottky and Frenkel pairs, nearly all in halides, and a like calculation of neutral oxygen vacancies was 0.8 eV off."}, "notes": ["Charges from +1 to −1 were calculated, in a supercell of 96 atoms whose images lie 11.2 Å apart. There, at one mean-value k-point, away from Γ, VASP relaxed eleven defect structures with PBEsol, and then, with r²SCAN+rVV10, the best at each charge that the defect held. A relaxation stops, often at its first step in the second functional, once it is predicted to gain under 4 meV more in the first or 8 meV in the second, and that gain is counted. One that runs out of steps may have up to 50 meV left. The size correction (after Kumagai and Oba) uses a static permittivity of 8 to 23 by axis. Of two sites it is on the one that is lowest at a charge of +1, by 0.22 eV in PBEsol. Its other charges were started only there, and on another site its levels may differ.", "The remaining notes are on the crystal's structure and ground state.", "A real form can lie above another if it is made at high pressure or temperature. DFT can also misrank two forms, as r²SCAN puts rutile above anatase, and hcp Co above bcc.", "The gap in r²SCAN+rVV10 is typically 20 to 30% too narrow, by our tests."], "caution": "Some of these results are doubtful; see the notes after them.", "values": {"host_band_gap_eV": 3.29, "stable_charges": [1, -1], "transition_levels": [{"charges": "+1/-1", "above_valence_band_eV": 2.52, "below_conduction_band_eV": 0.77}], "formation_energy_with_fermi_level_at_valence_band_top_eV": {"+1": -1.38, "-1": 3.67}, "formation_energy_with_fermi_level_in_mid_gap_eV": 0.27, "growth_for_these_energies": {"favours_the_defect": "most", "chemical_potentials_from_elements_at_0_K_eV": {"F": -2.98, "O": -1.67}, "in_equilibrium_with": ["elemental Te", "solid Te₂O₃F₂ from the Materials Project"]}}, "structure": {"cell": {"a": 5.359, "b": 5.61, "c": 12.159}, "sites": [["Te", "8c", 0.0205, 0.123, 0.1177], ["O", "8c", 0.139, 0.1697, 0.9715], ["O", "8c", 0.2137, 0.0808, 0.6666]], "relaxed_in": "r²SCAN+rVV10", "starting_structure": "a measured one from the Crystallography Open Database"}, "ground_state": {"method": "r²SCAN+rVV10", "program": "our DFT code", "energy_above_hull_meV_per_atom": 7, "magnetic_order": "none"}, "notes_on_the_results": {"notes": ["Aligned by the mean electrostatic potential, HSE06's valence-band top lies 0.47 eV below r²SCAN+rVV10's, and its conduction-band bottom 0.28 eV above r²SCAN+rVV10's, whose gap is 2.55 eV with the supercell's settings. These values leave out spin–orbit coupling, which narrows the ground state's gap by 0.07 eV. Unless it is said below, a deep level stays put while those edges move, so its depth changes by that edge's shift.", "The level (+1/−1) takes more than one electron at once (negative U), and there the charge 0 lies 0.20 eV higher with its electron self-trapped (and its self-interaction taken out).", "At a charge of +1, it has 2 Te at 2.10 to 2.32 Å, where O had 2 Te at 1.92 to 2.05 Å. At a charge of −1, it has 4 Te at 2.27 to 2.70 Å and 1 O at 2.53 Å, where O had 2 Te at 1.92 to 2.05 Å, and lies 1.3 Å off the site.", "The following capture's numbers are only for information, and aren't settled, since one of its two states is never stable. At a charge of 0 the defect can capture a hole from the valence-band top, which frees 2.72 eV. The atoms then move, by 4.2 amu^½ Å in mass-weighted distance, and give 1.26 eV to phonons, so the emission peaks at 1.45 eV. Of that relaxation, 0.26 eV is the correction for the cell's size, mostly for the ions' polarisation beyond it. The motion and its forces are only those within the cell. By the forces that set off that motion, the phonons' mean energy is 50 meV, and so the Huang–Rhys factor is 25. That makes the band 0.59 eV wide at half its height in the cold, and 0.69 eV at 300 K. The two states' parabolas cross 0.42 eV up, which is the classical barrier to capture without light. Any error in HSE06's gap passes into these energies. This capture is at the level (+1/0), 2.72 eV above the valence-band top and 0.57 eV below the conduction-band bottom. That isn't among the levels above, since the state at a charge of 0 misses being stable by 0.20 eV where it comes nearest. In that state the electron traps itself. 48% of its orbital is on one Te, with 12% on one O and 7% on another Te nearby. The first Te's 4 bonds to O, of 1.90 to 2.51 Å, change by between −0.06 and +0.27 Å, and its bond to F, of 2.32 Å, lengthens by 0.36 Å. Another bond of 2.19 Å, between one O and one Te, shortens by 0.20 Å.", "With the Fermi level at the valence-band top, the formation energy is 1.34 eV at a charge of 0. By these runs that charge is never stable.", "F₂ and O₂ are taken as no richer than at 1000 K and 1 bar, and all else is at 0 K. With the Fermi level less than 1.38 eV above the valence-band top its energy is below zero, so it would form until it had pushed the Fermi level back.", "Only the nearest neighbours are listed, so longer bonds may be left out. HSE06 often makes so wide a gap too narrow, by a few tenths of an eV or, in the widest, by over 2 eV, so levels may lie further from one edge or both than is given, and one just inside the true gap may be missed. The edges' error also passes into the formation energies of charged states, and of those with a shallow or localised carrier.", "The remaining notes are on the crystal's structure and ground state.", "The crystal lies 7 meV per atom above another structure of this formula, a measured one (COD 1530871) in space group P4_32_12, whose strongest bonds, judged by their lengths, form a three-dimensional network."]}, "run_times": {"this_property": ["Our DFT code, r²SCAN single point, 2 runs (24 atoms): 9 s (24 k-points) and 24 s (100 k-points) on 4 vCPUs (AMD EPYC).", "Our DFT code, r²SCAN single point with band energies (24 atoms, 24 k-points, bands at 70 k-points): 13 s on 16 vCPUs (AMD EPYC).", "Our DFT code, r²SCAN single point with band energies, 2 runs (24 atoms): 12 s (24 k-points, bands at 12 k-points) and 24 s (64 k-points, bands at 4 k-points) on 4 vCPUs (AMD EPYC).", "Our DFT code, HSE06 single point with band energies (24 atoms, 24 k-points, bands at 1 k-point): 91 s on 16 vCPUs (AMD EPYC).", "Our DFT code, r²SCAN DFPT Γ-point phonons, permittivity and Born charges with their ground state (24 atoms, 48 k-points, further k-points of its own for the field's response): 84 s on 16 vCPUs (AMD EPYC).", "pydefect, finite-size charge corrections, 14 runs: 2 to 4 s each on 4 vCPUs, summing to 40 s.", "Its runs, timed or not, include those on the perfect crystal, and any on an element, but not those behind its hull of competing phases."]}}